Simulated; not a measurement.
{"material": "amorphous Si₀.₆Be₀.₄O₁.₆ on GaN", "family": "amorphous insulators on GaN and silicon carbide", "design": {"channel": "GaN", "host": "Si", "guest": "Be", "share": 0.4, "nitrogen": 0}, "what": "one cell of amorphous Si₀.₆Be₀.₄O₁.₆", "formula": "Be19O77Si29", "method": "Quenched from the melt with the learned potential PET-MAD, which also gave the vibrations, and relaxed with its cell in r²SCAN (our DFT code). The gap with vibrations is from one snapshot, so its difference from the gap at rest is noisy. A gap is at Γ. It passes over one filled level for every 20 anions, and up to as many empty ones that are spread over fewer than ten atoms. The optical permittivity is from r²SCAN in VASP.", "check_against_measurements": {"summary": "Barriers for holes were compared with 18 photoemission values from three groups, mostly of simple oxides on GaN. A change of insulator within one group's values was 0.63 eV off, against 1.03 eV for predicting no change, but among the metal oxides alone it was hardly better than predicting no change. Barriers for electrons failed the same check (1.6 eV off, no better than no change), and oxynitrides, the interface's own dipole and the other properties are unchecked.", "properties": {"barrier for holes": {"bar": "missed, with an error in a change of 0.63 eV, where 0.5 was allowed and predicting no change gives 1.03", "least_change_taken_as_resolved": "0.65 eV"}}, "failed": {"barrier for electrons": "an error in a change of 1.63 eV, against a bar of 0.50 and 1.60 for predicting no change"}}, "known_limit": "Against 12 measured cases on GaN and SiC, ten of this method's conduction edges were within about 0.8 eV, as often high as low. MgO's was about 3 eV too low, and that of an oxide of Al and Ti 1.5 eV too high. So a change in the barrier for electrons between insulators was no better than predicting none.", "caveats": ["By our own rule, a cell is partly crystallised if its cations' strongest Bragg peak is over half a perfect crystal's. Glassy ones have 0.15 to 0.4 of it, and some lie between.", "The hybrid's gaps of these glasses can miss those of real films by about 2 eV either way. Silica's is 9.9 eV against a measured 8.9 (Afanas'ev and Stesmans, 2000), and MgO's barriers on GaN are 2.3 eV for holes and 0.1 for electrons, against a measured 1.2 and 2.8 (Supardan and colleagues, 2019)."], "quench_ps": 14.1, "partly_crystallised": false, "density_g_cm3": 2.136, "optical_permittivity_zz": 2.178, "gap_ev": {"r2scan": 5.717, "hse06": 6.834, "dielectric_dependent_pbe0": 9.729, "dielectric_dependent_pbe0_with_vibrations": 9.423}, "cations": {"Be": {"anions_around": 3.368, "median_bond_angstrom": 1.585}, "Si": {"anions_around": 4.0, "median_bond_angstrom": 1.62}}, "largest_force_left_ev_angstrom": 0.044, "structure_from_learned_potential": {"lattice_angstrom": [[11.945, 0.0, 0.0], [0.0, 11.945, 0.0], [0.0, 0.0, 11.945]], "sites_fractional": [["O", 0.0519, 0.6221, 0.9075], ["O", 0.1172, 0.4273, 0.8054], ["O", 0.0838, 0.5596, 0.2921], ["O", 0.0695, 0.1668, 0.2241], ["O", 0.5023, 0.6104, 0.0754], ["O", 0.5217, 0.3853, 0.0858], ["O", 0.0365, 0.0228, 0.6753], ["Si", 0.7145, 0.8851, 0.7295], ["O", 0.0537, 0.0085, 0.085], ["O", 0.6547, 0.0176, 0.1711], ["O", 0.447, 0.5035, 0.8525], ["O", 0.453, 0.9967, 0.2347], ["O", 0.2448, 0.518, 0.9559], ["O", 0.9575, 0.9685, 0.8856], ["Si", 0.2576, 0.9118, 0.8279], ["O", 0.9851, 0.8383, 0.476], ["Si", 0.2447, 0.1286, 0.5421], ["Be", 0.6361, 0.0632, 0.0263], ["Si", 0.5974, 0.2996, 0.0166], ["Si", 0.6366, 0.8052, 0.4534], ["O", 0.7947, 0.0789, 0.4695], ["Si", 0.9918, 0.7553, 0.5872], ["Si", 0.8171, 0.361, 0.1132], ["Be", 0.9457, 0.9418, 0.7278], ["Si", 0.4664, 0.4951, 0.1425], ["Si", 0.7096, 0.6788, 0.8548], ["Be", 0.8086, 0.1445, 0.3603], ["O", 0.1811, 0.7854, 0.3893], ["O", 0.2364, 0.0405, 0.7791], ["Be", 0.2358, 0.4662, 0.0768], ["Be", 0.012, 0.6397, 0.2298], ["Be", 0.9468, 0.8281, 0.1598], ["O", 0.5242, 0.5053, 0.265], ["O", 0.7214, 0.5483, 0.5996], ["Si", 0.4304, 0.6649, 0.5263], ["Si", 0.3112, 0.2724, 0.3349], ["Be", 0.062, 0.3212, 0.0718], ["O", 0.5581, 0.9811, 0.9607], ["O", 0.2029, 0.8464, 0.7209], ["O", 0.9637, 0.8182, 0.6999], ["Si", 0.327, 0.1453, 0.7653], ["O", 0.3846, 0.8863, 0.8492], ["Be", 0.16, 0.9631, 0.656], ["O", 0.3448, 0.1607, 0.6321], ["Si", 0.4749, 0.4677, 0.3849], ["O", 0.0018, 0.8111, 0.0376], ["Be", 0.8404, 0.1921, 0.5233], ["O", 0.8166, 0.4686, 0.0322], ["O", 0.4396, 0.1013, 0.8281], ["O", 0.3527, 0.2053, 0.2238], ["Si", 0.0622, 0.8386, 0.3632], ["Si", 0.1417, 0.2967, 0.8445], ["O", 0.6583, 0.557, 0.8399], ["Be", 0.6223, 0.8893, 0.9007], ["Be", 0.4805, 0.9691, 0.8229], ["O", 0.2076, 0.3605, 0.3268], ["O", 0.5786, 0.4119, 0.6941], ["O", 0.9914, 0.3667, 0.3219], ["O", 0.2421, 0.6167, 0.7807], ["Si", 0.0304, 0.161, 0.6619], ["O", 0.1215, 0.418, 0.1357], ["O", 0.8219, 0.2683, 0.4126], ["Be", 0.7756, 0.9816, 0.5519], ["Si", 0.3557, 0.0768, 0.1739], ["O", 0.609, 0.3497, 0.8929], ["O", 0.7932, 0.4007, 0.2397], ["O", 0.713, 0.6524, 0.1195], ["O", 0.505, 0.6009, 0.62], ["Si", 0.7921, 0.0205, 0.1529], ["Be", 0.4627, 0.0912, 0.9634], ["O", 0.0524, 0.2178, 0.7822], ["O", 0.5595, 0.8151, 0.1471], ["O", 0.7811, 0.056, 0.0207], ["O", 0.055, 0.9613, 0.3048], ["O", 0.7503, 0.907, 0.8684], ["Si", 0.1091, 0.0397, 0.2077], ["O", 0.9044, 0.6556, 0.5601], ["O", 0.6201, 0.7501, 0.9428], ["Be", 0.3367, 0.5553, 0.862], ["O", 0.2188, 0.998, 0.5489], ["Si", 0.7965, 0.604, 0.5025], ["O", 0.5779, 0.4504, 0.4718], ["O", 0.3993, 0.5715, 0.4313], ["Si", 0.5659, 0.9252, 0.2273], ["O", 0.365, 0.0781, 0.0424], ["O", 0.1721, 0.8969, 0.9324], ["O", 0.8472, 0.9033, 0.1722], ["Si", 0.8621, 0.3882, 0.356], ["O", 0.725, 0.7464, 0.7396], ["Si", 0.105, 0.4289, 0.2739], ["O", 0.9406, 0.6287, 0.1107], ["O", 0.5599, 0.1712, 0.0139], ["Be", 0.0005, 0.688, 0.9981], ["O", 0.7213, 0.698, 0.4354], ["O", 0.8119, 0.9709, 0.6795], ["Si", 0.5666, 0.4563, 0.8221], ["O", 0.3142, 0.7131, 0.5735], ["O", 0.8393, 0.5015, 0.4231], ["O", 0.2828, 0.1741, 0.4218], ["O", 0.4135, 0.3491, 0.3788], ["O", 0.124, 0.2823, 0.9748], ["O", 0.9118, 0.2043, 0.6199], ["O", 0.2706, 0.2582, 0.8151], ["O", 0.1313, 0.1975, 0.5782], ["Si", 0.595, 0.7072, 0.0758], ["Be", 0.9523, 0.1955, 0.1964], ["O", 0.625, 0.8854, 0.3428], ["Si", 0.1489, 0.5476, 0.859], ["Be", 0.2068, 0.7308, 0.4983], ["O", 0.9349, 0.2912, 0.1081], ["Be", 0.8338, 0.9832, 0.9235], ["O", 0.6883, 0.8827, 0.5539], ["O", 0.9992, 0.7639, 0.2616], ["O", 0.5842, 0.9119, 0.7611], ["Si", 0.5953, 0.5014, 0.5958], ["O", 0.1175, 0.7, 0.5904], ["O", 0.5105, 0.7628, 0.4767], ["O", 0.24, 0.0167, 0.2109], ["Si", 0.8197, 0.6009, 0.0538], ["Be", 0.2206, 0.7164, 0.6831], ["O", 0.8425, 0.1221, 0.2345], ["O", 0.3351, 0.481, 0.1507], ["Si", 0.0499, 0.9263, 0.9774], ["O", 0.7189, 0.2813, 0.0743], ["O", 0.8223, 0.665, 0.9326]]}, "structure_after_r2scan": {"lattice_angstrom": [[11.962, 0.318, -0.009], [0.318, 11.795, 0.247], [-0.009, 0.247, 12.235]], "sites_fractional": [["O", 0.0473, 0.6212, 0.9021], ["O", 0.1066, 0.4316, 0.7971], ["O", 0.0847, 0.5543, 0.2783], ["O", 0.0649, 0.1536, 0.2069], ["O", 0.5037, 0.6164, 0.0787], ["O", 0.5069, 0.3909, 0.0908], ["O", 0.0318, 0.0246, 0.6683], ["Si", 0.7225, 0.8994, 0.7477], ["O", 0.0667, 0.9579, 0.1144], ["O", 0.6542, 0.0166, 0.1698], ["O", 0.4509, 0.5139, 0.8531], ["O", 0.4578, 0.9984, 0.2416], ["O", 0.2409, 0.501, 0.9497], ["O", 0.9688, 0.0012, 0.9176], ["Si", 0.2592, 0.908, 0.8302], ["O", 0.9808, 0.8101, 0.4576], ["Si", 0.2456, 0.1279, 0.5472], ["Be", 0.6342, 0.0712, 0.0286], ["Si", 0.5923, 0.309, 0.0273], ["Si", 0.6357, 0.7997, 0.4471], ["O", 0.7864, 0.0806, 0.4625], ["Si", 0.9916, 0.7407, 0.5766], ["Si", 0.8091, 0.3658, 0.1189], ["Be", 0.9339, 0.945, 0.6753], ["Si", 0.4577, 0.5045, 0.1477], ["Si", 0.7125, 0.6842, 0.8593], ["Be", 0.8052, 0.1445, 0.3535], ["O", 0.1877, 0.7666, 0.3916], ["O", 0.2305, 0.0395, 0.7814], ["Be", 0.2342, 0.4647, 0.0749], ["Be", 0.0162, 0.6421, 0.215], ["Be", 0.9722, 0.8498, 0.1481], ["O", 0.513, 0.5048, 0.2699], ["O", 0.7316, 0.526, 0.5989], ["Si", 0.4349, 0.6659, 0.5261], ["Si", 0.3187, 0.2698, 0.3427], ["Be", 0.0548, 0.3178, 0.0695], ["O", 0.5603, 0.9889, 0.967], ["O", 0.2024, 0.8431, 0.7294], ["O", 0.9572, 0.8205, 0.6733], ["Si", 0.3162, 0.1454, 0.7702], ["O", 0.3888, 0.8847, 0.8486], ["Be", 0.159, 0.9604, 0.6592], ["O", 0.3363, 0.163, 0.6402], ["Si", 0.4747, 0.4649, 0.3921], ["O", 0.9987, 0.8052, 0.0234], ["Be", 0.8357, 0.19, 0.5105], ["O", 0.806, 0.4718, 0.0326], ["O", 0.4298, 0.1044, 0.8368], ["O", 0.3568, 0.2069, 0.2326], ["Si", 0.069, 0.8229, 0.3571], ["Si", 0.1229, 0.2975, 0.8383], ["O", 0.6606, 0.5672, 0.8367], ["Be", 0.6326, 0.9024, 0.9095], ["Be", 0.4788, 0.9729, 0.8321], ["O", 0.2118, 0.3581, 0.3273], ["O", 0.5855, 0.4122, 0.7056], ["O", 0.9972, 0.3601, 0.3138], ["O", 0.2395, 0.6121, 0.782], ["Si", 0.0243, 0.1665, 0.6517], ["O", 0.1267, 0.4032, 0.1315], ["O", 0.8265, 0.2663, 0.3993], ["Be", 0.7519, 0.9829, 0.5401], ["Si", 0.3586, 0.0807, 0.1809], ["O", 0.6186, 0.3641, 0.909], ["O", 0.7972, 0.4168, 0.2389], ["O", 0.7127, 0.6576, 0.1223], ["O", 0.5184, 0.6026, 0.6161], ["Si", 0.7903, 0.0218, 0.1521], ["Be", 0.4595, 0.1004, 0.9694], ["O", 0.0429, 0.2241, 0.7664], ["O", 0.5524, 0.8219, 0.1387], ["O", 0.7755, 0.0683, 0.0241], ["O", 0.0668, 0.9581, 0.3233], ["O", 0.7641, 0.9243, 0.8746], ["Si", 0.116, 0.0263, 0.2185], ["O", 0.9108, 0.636, 0.5679], ["O", 0.6246, 0.7589, 0.9451], ["Be", 0.3328, 0.5474, 0.8624], ["O", 0.2243, 0.9959, 0.559], ["Si", 0.8043, 0.5906, 0.5075], ["O", 0.5783, 0.4412, 0.4794], ["O", 0.3997, 0.5705, 0.4406], ["Si", 0.5688, 0.9221, 0.223], ["O", 0.3661, 0.0878, 0.0521], ["O", 0.1808, 0.8943, 0.9379], ["O", 0.855, 0.9041, 0.1659], ["Si", 0.8694, 0.3884, 0.3498], ["O", 0.7348, 0.7598, 0.7502], ["Si", 0.1076, 0.4221, 0.2654], ["O", 0.9414, 0.6224, 0.1076], ["O", 0.5554, 0.1818, 0.0152], ["Be", 0.9857, 0.6855, 0.9859], ["O", 0.7241, 0.6883, 0.4442], ["O", 0.799, 0.9761, 0.6656], ["Si", 0.5728, 0.4656, 0.8262], ["O", 0.3193, 0.7129, 0.5796], ["O", 0.8509, 0.495, 0.4242], ["O", 0.2928, 0.1701, 0.4306], ["O", 0.4167, 0.3457, 0.3865], ["O", 0.0923, 0.2808, 0.963], ["O", 0.9039, 0.2063, 0.6059], ["O", 0.2544, 0.2568, 0.8187], ["O", 0.1262, 0.1985, 0.5703], ["Si", 0.5932, 0.7123, 0.0749], ["Be", 0.9458, 0.1876, 0.1899], ["O", 0.6328, 0.8663, 0.3279], ["Si", 0.1445, 0.5435, 0.8555], ["Be", 0.2125, 0.7219, 0.5044], ["O", 0.9276, 0.2925, 0.1105], ["Be", 0.8434, 0.0021, 0.9332], ["O", 0.6759, 0.8867, 0.5335], ["O", 0.0197, 0.7677, 0.2449], ["O", 0.5919, 0.9284, 0.7736], ["Si", 0.603, 0.4927, 0.5981], ["O", 0.1226, 0.6957, 0.5941], ["O", 0.5082, 0.7619, 0.4664], ["O", 0.2481, 0.0173, 0.2199], ["Si", 0.8191, 0.6023, 0.0592], ["Be", 0.2224, 0.7141, 0.6864], ["O", 0.8389, 0.1195, 0.2324], ["O", 0.3254, 0.5016, 0.1478], ["Si", 0.0582, 0.9217, 0.9844], ["O", 0.7074, 0.2883, 0.0977], ["O", 0.8246, 0.6672, 0.9376]]}, "run_times": ["r²SCAN and HSE06 on the channel's crystal in our DFT code (4 atoms): 11 s on 16 vCPUs (Intel Xeon).", "melt, quench and vibrations of the glass with PET-MAD, 6 runs (125 atoms): 1,884 to 1,982 s each on 4 vCPUs (AMD EPYC).", "r²SCAN relaxation of the glass in our DFT code, 6 runs (125 atoms): 118 to 364 s each on 16 vCPUs (AMD EPYC).", "levels of the glass in our DFT code, once with HSE06 and twice with dielectric-dependent PBE0, 6 runs (125 atoms): 246 to 397 s each on 16 vCPUs (AMD EPYC, Intel Xeon).", "melt and quench of the insulator on the channel with PET-MAD, 10 runs (307 atoms): 826 to 3,410 s each on 16 vCPUs (AMD EPYC, Intel Xeon).", "r²SCAN relaxation of the stack in our DFT code, 10 runs (397 atoms): 290 to 1,645 s each on 16 vCPUs (AMD EPYC, Intel Xeon)."]}